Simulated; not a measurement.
{"formula": "C4H10TeS2Br4", "space_group": "P1", "property": "electric field gradients and quadrupole couplings", "method": {"name": "r²SCAN+rVV10", "program": "dft", "known_error": "In our tests on 74 crystals, 83 quadrupole couplings of various elements lay typically 10% from the measured ones, and within 25% four times in five, though small ones can be far off."}, "notes": ["The gradients are for atoms at rest. Vzz is the tensor's principal value of largest size. A coupling is the size of eQVzz/h, for the isotope's tabulated quadrupole moment Q (Stone, IAEA, INDC(NDS)-0833, 2021). A site's number counts its element's sites in the structure's order.", "Spin–orbit coupling is left out, which can move the gradients at and beside Te. In our tests it moved some heavy elements' by next to nothing, and Bi's in Bi₂Se₃ by over half.", "Our tests had no ²H. Where water or a CH₃, NH₃ or NH₄ group turns, a measured coupling is an average, and can be far smaller.", "The remaining notes are on the crystal's structure and ground state.", "In a crystal of molecules, the gap in r²SCAN+rVV10 was typically 35 to 45% narrower than by G₀W₀ in our tests.", "With spin–orbit coupling a gap in r²SCAN+rVV10 is usually too narrow, so it needn't be nearer the real one than the gap without."], "caution": "Some of these results are doubtful; see the notes after them.", "structure": {"cell": {"a": 7.064, "b": 7.54, "c": 7.618, "alpha": 110.96, "beta": 112.87, "gamma": 98.33}, "sites": [["C", "1a", 0, 0, 0], ["C", "1a", 0.1259, 0.9148, 0.8885], ["C", "1a", 0.4201, 0.2791, 0.0008], ["C", "1a", 0.593, 0.7304, 0.6525], ["H", "1a", 0.0339, 0.7623, 0.7596], ["H", "1a", 0.084, 0.1579, 0.1169], ["H", "1a", 0.2734, 0.9076, 1.0039], ["H", "1a", 0.3526, 0.3643, 0.0954], ["H", "1a", 0.4318, 0.7168, 0.5395], ["H", "1a", 0.4874, 0.3692, 0.9412], ["H", "1a", 0.5473, 0.2351, 0.0949], ["H", "1a", 0.5784, 0.6564, 0.7485], ["H", "1a", 0.6769, 0.6647, 0.5661], ["H", "1a", 0.9746, 0.9163, 0.0849], ["Te", "1a", 0.8439, 0.1786, 0.6132], ["S", "1a", 0.2144, 0.0555, 0.7687], ["S", "1a", 0.733, 0.9941, 0.8302], ["Br", "1a", 0.45, 0.2064, 0.485], ["Br", "1a", 0.7028, 0.8249, 0.2659], ["Br", "1a", 0.9909, 0.4003, 0.4543], ["Br", "1a", 0.9936, 0.4983, 0.997]], "relaxed_in": "r²SCAN+rVV10", "starting_structure": "a measured one from the Crystallography Open Database"}, "values": {"sites": {"C1": {"Vzz_1e21_V_per_m2": 3.03, "asymmetry": 0.37}, "C2": {"Vzz_1e21_V_per_m2": 2.89, "asymmetry": 0.44}, "C3": {"Vzz_1e21_V_per_m2": 3.22, "asymmetry": 0.06}, "C4": {"Vzz_1e21_V_per_m2": 3.12, "asymmetry": 0.04}, "H1": {"Vzz_1e21_V_per_m2": 2.67, "asymmetry": 0.04, "isotope": "2H", "quadrupole_coupling_size_MHz": 0.184, "highest_NQR_line_MHz": 0.14}, "H2": {"Vzz_1e21_V_per_m2": 2.69, "asymmetry": 0.04, "isotope": "2H", "quadrupole_coupling_size_MHz": 0.186, "highest_NQR_line_MHz": 0.141}, "H3": {"Vzz_1e21_V_per_m2": 2.63, "asymmetry": 0.05, "isotope": "2H", "quadrupole_coupling_size_MHz": 0.182, "highest_NQR_line_MHz": 0.138}, "H4": {"Vzz_1e21_V_per_m2": 2.76, "asymmetry": 0.05, "isotope": "2H", "quadrupole_coupling_size_MHz": 0.191, "highest_NQR_line_MHz": 0.145}, "H5": {"Vzz_1e21_V_per_m2": 2.76, "asymmetry": 0.05, "isotope": "2H", "quadrupole_coupling_size_MHz": 0.191, "highest_NQR_line_MHz": 0.146}, "H6": {"Vzz_1e21_V_per_m2": 2.77, "asymmetry": 0.05, "isotope": "2H", "quadrupole_coupling_size_MHz": 0.191, "highest_NQR_line_MHz": 0.146}, "H7": {"Vzz_1e21_V_per_m2": 2.75, "asymmetry": 0.04, "isotope": "2H", "quadrupole_coupling_size_MHz": 0.19, "highest_NQR_line_MHz": 0.144}, "H8": {"Vzz_1e21_V_per_m2": 2.76, "asymmetry": 0.04, "isotope": "2H", "quadrupole_coupling_size_MHz": 0.191, "highest_NQR_line_MHz": 0.145}, "H9": {"Vzz_1e21_V_per_m2": 2.76, "asymmetry": 0.05, "isotope": "2H", "quadrupole_coupling_size_MHz": 0.191, "highest_NQR_line_MHz": 0.145}, "H10": {"Vzz_1e21_V_per_m2": 2.62, "asymmetry": 0.04, "isotope": "2H", "quadrupole_coupling_size_MHz": 0.181, "highest_NQR_line_MHz": 0.138}, "Te": {"Vzz_1e21_V_per_m2": -3.8, "asymmetry": 1.0}, "S1": {"Vzz_1e21_V_per_m2": -15.6, "asymmetry": 0.92, "isotope": "33S", "quadrupole_coupling_size_MHz": 26.1, "highest_NQR_line_MHz": 14.8}, "S2": {"Vzz_1e21_V_per_m2": -15.2, "asymmetry": 0.85, "isotope": "33S", "quadrupole_coupling_size_MHz": 25.5, "highest_NQR_line_MHz": 14.2}, "Br1": {"Vzz_1e21_V_per_m2": 46.5, "asymmetry": 0.07, "Vzz_axis": "towards a neighbouring Te", "isotope": "79Br", "quadrupole_coupling_size_MHz": 347, "highest_NQR_line_MHz": 174}, "Br2": {"Vzz_1e21_V_per_m2": 39.0, "asymmetry": 0.1, "Vzz_axis": "towards a neighbouring Te", "isotope": "79Br", "quadrupole_coupling_size_MHz": 291, "highest_NQR_line_MHz": 146}, "Br3": {"Vzz_1e21_V_per_m2": 38.4, "asymmetry": 0.1, "Vzz_axis": "towards a neighbouring Te", "isotope": "79Br", "quadrupole_coupling_size_MHz": 287, "highest_NQR_line_MHz": 144}, "Br4": {"Vzz_1e21_V_per_m2": 38.9, "asymmetry": 0.1, "Vzz_axis": "towards a neighbouring Te", "isotope": "79Br", "quadrupole_coupling_size_MHz": 290, "highest_NQR_line_MHz": 145}}}, "ground_state": {"method": "r²SCAN+rVV10", "program": "dft", "energy_above_hull_meV_per_atom": 15, "magnetic_order": "none"}, "notes_on_the_results": {"notes": ["By Löwdin's projections, Br1's p orbital along the axis of Vzz holds 1.49 electrons, and the two across it 1.94 each on average; Br2's p orbital along the axis of Vzz holds 1.55 electrons, and the two across it 1.94 each on average; Br4's p orbital along the axis of Vzz holds 1.56 electrons, and the two across it 1.94 each on average. These counts move charge from anions to cations, so they compare only between sites with like neighbours, and to about 0.03 electron. In our tests such counts followed large changes of a gradient, but not always those of about 10%.", "Where the asymmetry is near 1, Vzz's sign and axis say little."]}, "run_times": {"this_property": ["r²SCAN+rVV10 single point with electric field gradients (21 atoms, 150 k-points): 18 s on 16 vCPUs (AMD EPYC).", "r²SCAN+rVV10 single point (21 atoms, 150 k-points): 29 s on 16 vCPUs (AMD EPYC).", "Together these used 13 vCPU-minutes."]}}